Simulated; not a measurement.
{"formula": "NaClO2·3H2O", "space_group": "P-1", "property": "electronic permittivity and Born charges", "method": {"name": "HSE06 perturbation theory, with the ions held, on the structure from r²SCAN+rVV10", "program": "dft", "known_error": "In our tests of HSE06 on 19 crystals without moments, the electronic permittivity was typically 2% from the measured one, and at worst 35% too low, but no tested crystal was molecular or hydrogen-bonded."}, "notes": ["The indices and the reflectance, at normal incidence, hold well below the gap and above the vibrations, and the polarisability is by Clausius and Mossotti's relation. A single permittivity is a mean over directions, and the single index and the reflectance follow from the mean electronic permittivity. The principal indices are listed lowest first, and the birefringence is their spread.", "Tensors have x along a and y in the plane of a and b, and a Born tensor is that of the atom at its site's listed position, with a row for each direction of the field. An element's sites are numbered in the structure's order.", "The structure's stability wasn't tested in HSE06.", "The remaining notes are on the crystal's structure and ground state.", "The gap in r²SCAN+rVV10 is typically 20 to 30% too narrow, by our tests."], "structure": {"cell": {"a": 5.301, "b": 6.348, "c": 8.625, "alpha": 72.03, "beta": 86.16, "gamma": 69.78}, "sites": [["Na", "2i", 0.2326, 0.0459, 0.1014], ["H", "2i", 0.0968, 0.9391, 0.6461], ["H", "2i", 0.124, 0.8143, 0.4342], ["H", "2i", 0.2005, 0.1832, 0.7591], ["H", "2i", 0.2392, 0.5952, 0.0684], ["H", "2i", 0.3125, 0.3778, 0.7615], ["H", "2i", 0.3601, 0.7253, 0.9153], ["Cl", "2i", 0.3904, 0.3264, 0.3766], ["O", "2i", 0.0114, 0.9111, 0.3352], ["O", "2i", 0.2153, 0.7517, 0.99], ["O", "2i", 0.3153, 0.663, 0.6243], ["O", "2i", 0.3211, 0.2172, 0.8217], ["O", "2i", 0.3219, 0.3168, 0.2053]], "relaxed_in": "r²SCAN+rVV10", "starting_structure": "a measured one from the Crystallography Open Database"}, "values": {"electronic_permittivity": 2.16, "refractive_index": 1.47, "principal_refractive_indices": [1.428, 1.45, 1.528], "birefringence": 0.1, "reflectance_below_the_gap": 0.036, "electronic_polarisability_Å3_per_formula_unit": 8.61, "electronic_permittivity_tensor": [[2.22, 0.03, 0.11], [0.03, 2.04, 0.02], [0.11, 0.02, 2.21]], "born_charges_e": [{"site": "Na", "mean": 1.09, "tensor": [[1.09, 0.05, 0.03], [0.01, 1.07, 0.02], [0.04, 0.07, 1.1]]}, {"site": "H1", "mean": 0.56, "tensor": [[0.46, -0.4, -0.06], [-0.23, 0.93, 0.01], [-0.01, -0.08, 0.3]]}, {"site": "H2", "mean": 0.58, "tensor": [[0.59, -0.19, 0.42], [-0.1, 0.38, -0.14], [0.27, -0.18, 0.78]]}, {"site": "H3", "mean": 0.57, "tensor": [[0.75, 0.24, 0.19], [0.26, 0.51, 0.18], [0.2, 0.19, 0.45]]}, {"site": "H4", "mean": 0.6, "tensor": [[0.33, -0.07, 0.06], [0.06, 0.6, -0.34], [-0.09, -0.57, 0.87]]}, {"site": "H5", "mean": 0.54, "tensor": [[0.46, 0.28, -0.24], [0.21, 0.72, -0.25], [-0.13, -0.17, 0.44]]}, {"site": "H6", "mean": 0.47, "tensor": [[0.44, -0.03, -0.13], [-0.11, 0.34, 0.11], [-0.31, 0.12, 0.64]]}, {"site": "Cl", "mean": 1.02, "tensor": [[1.5, 0.24, 0.49], [0.16, 0.42, 0.3], [0.62, 0.35, 1.13]]}, {"site": "O1", "mean": -1.11, "tensor": [[-1.19, 0.2, -0.24], [0.02, -1.14, 0.03], [-0.19, 0.11, -1.0]]}, {"site": "O2", "mean": -1.02, "tensor": [[-0.86, 0.03, -0.01], [-0.01, -0.91, 0.09], [0.18, 0.23, -1.28]]}, {"site": "O3", "mean": -1.16, "tensor": [[-1.59, 0.09, -0.05], [-0.05, -1.01, 0.11], [-0.56, 0.08, -0.88]]}, {"site": "O4", "mean": -1.04, "tensor": [[-1.09, -0.26, 0.04], [-0.22, -1.1, 0], [-0.01, -0.03, -0.93]]}, {"site": "O5", "mean": -1.11, "tensor": [[-0.89, -0.19, -0.52], [0, -0.82, -0.13], [-0.01, -0.1, -1.6]]}]}, "ground_state": {"method": "r²SCAN+rVV10", "program": "dft", "energy_above_hull_meV_per_atom": 96, "magnetic_order": "none"}, "notes_on_the_results": {"notes": ["The remaining notes are on the crystal's structure and ground state.", "Its volume ends 8% smaller than in the measured structure from which it began. The calculation leaves out thermal and zero-point expansion."]}, "run_times": {"this_property": ["HSE06 single point (26 atoms, 12 k-points): 10 s on 16 vCPUs (AMD EPYC).", "HSE06 DFPT permittivity and Born charges with their ground state (26 atoms, 12 k-points, further k-points of its own for the field's response): 47 s on 16 vCPUs (AMD EPYC).", "Together these used 15 vCPU-minutes."]}}